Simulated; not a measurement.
{"formula": "Ag2In4Ga", "space_group": "C2/m", "property": "orbital make-up of the electronic states", "method": {"name": "r²SCAN, with Löwdin's projections of the states", "program": "our DFT code", "known_error": "In our tests on 61 crystals, our DFT code and VASP agreed within 0.05 eV on a centre and 1 point on a share nine times in ten, but another choice of orbitals often changes a share by 10 to 60% of itself, and typically moves a centre by 0.1 eV, or by 0.3 for an early metal's d and 0.7 for a metal's p."}, "notes": ["Our DFT code projects the states on free atoms' orbitals, made orthogonal by Löwdin's method, and our own script averages over energy, so counts and shares are approximate.", "A shell's centre is the mean energy of the middle 80% of its filled states, over all its element's atoms, and its marks are the means around their 10% and 90% points. Its count includes its share of the bonds, so a formally empty shell has one too.", "Energies are from the Fermi level, and states are counted down to −12 eV, or −17 for In 5s, In 5p, Ga 4s and Ga 4p. A shell may have gaps between its marks, so its centre is a mean and needn't be a level. Weight in a distant band can pull a mark far out, and the centre too.", "Densities of states are of both spins, and are converged to about 5%, except beside narrow peaks and in dips. Those at the Fermi level are averaged over about 0.1 eV, so beside a steep edge they take in its tail.", "The rest of the states lies in shells that aren't named, such as most elements' outer s, or in no orbital, as between the atoms. Most metals' empty p shells aren't projected on, so their neighbours' counts and shares take in part of that weight.", "These states are calculated without spin–orbit coupling, which would split In 5p."], "structure": {"cell": {"a": 13.317, "b": 4.435, "c": 5.735, "beta": 110.27}, "sites": [["Ag", "4i", 0.2109, 0, 0.3314], ["In", "4i", 0.1748, 0, 0.8079], ["In", "4i", 0.4393, 0, 0.6656], ["Ga", "2a", 0, 0, 0]], "relaxed_in": "r²SCAN", "starting_structure": "a calculated one from the Alexandria database"}, "values": {"filled_shells": {"Ag 4d": {"electrons_per_atom": 9.7, "centre_eV": -5.44, "lower_mark_eV": -6.4, "upper_mark_eV": -4.3}, "In 5s": {"electrons_per_atom": 1.2, "centre_eV": -5.21, "lower_mark_eV": -8.5, "upper_mark_eV": -1.3}, "In 5p": {"electrons_per_atom": 1.9, "centre_eV": -3.32, "lower_mark_eV": -7.6, "upper_mark_eV": -0.5}, "Ga 4s": {"electrons_per_atom": 1.2, "centre_eV": -6.43, "lower_mark_eV": -9.3, "upper_mark_eV": -1.6}, "Ga 4p": {"electrons_per_atom": 2.3, "centre_eV": -3.45, "lower_mark_eV": -7.4, "upper_mark_eV": -0.6}}, "states_at_the_fermi_level_per_eV_per_atom": 0.37, "mean_states_per_eV_per_atom_in_ranges_from_the_fermi_level": {"−1.5 to 0 eV": 0.38, "−0.3 to 0 eV": 0.37, "0 to 0.3 eV": 0.34, "0 to 1.5 eV": 0.35}, "shares_at_the_fermi_level_percent": {"In 5p": 55, "In 5s": 18, "Ga 4p": 12, "Ag 4d": 4, "Ga 4s": 3, "the rest": 7}, "states_at_the_fermi_level_per_eV_per_atom_of_its_element": {"Ag 4d": 0.056, "In 5s": 0.12, "In 5p": 0.36, "Ga 4s": 0.078, "Ga 4p": 0.32}}, "ground_state": {"method": "r²SCAN", "program": "our DFT code", "energy_above_hull_meV_per_atom": 39, "magnetic_order": "none"}, "notes_on_the_results": {"notes": ["Within 1.5 eV of the Fermi level the density of states, per eV and atom and averaged over about 0.1 eV, is highest (0.42) at −0.55 eV. Within 1.5 eV of the Fermi level it is lowest (0.32) at +0.45 eV."]}, "run_times": {"this_property": ["Our DFT code, r²SCAN single point with density of states (7 atoms, 567 k-points, 3,072-point k-mesh for the density of states): 38 s on 16 vCPUs (AMD EPYC)."]}}